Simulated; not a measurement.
{"material": "LaNi₃ on AlN(0001)", "family": "contacts to nitride semiconductors", "design": {"semiconductor": "AlN", "face": "(0001)", "contact": "LaNi3"}, "name": "LaNi₃ on AlN(0001)", "semiconductor": "AlN", "semiconductor_face": "(0001)", "contact": "LaNi3", "contact_structure": "relaxed from COD 1539220", "contact_space_group": "R-3m", "spin": "none, so any magnetic order is left out", "terminating_element": null, "segregated_element": null, "method": "Periodic cells of alternating semiconductor and contact, each with two interfaces and its own orientation of the contact, which takes the strain. The learned potential PET-MAD chose each cell's endings and arrangement. Our DFT code then relaxed all but the semiconductor's middle in r²SCAN (PAW, 480 eV). A barrier joins r²SCAN's Fermi level to the bulk's HSE06 band edges through the electrostatic potential in that middle, with spin–orbit coupling in the valence edge. It is the named face's, and the interface energy is the mean of that face's and the opposite one's. The interface energy is against the bulk semiconductor and the strained contact, whose strain energy is the learned potential's, at the chemical potentials given, which are in the middle of any range that is left free, and against the pure element for any added atoms. That with no reservoir has each cell at the potentials that favour it least, of those that the two crystals allow. A relaxation has settled once its forces are under 0.12 eV/Å and the next step promises under 0.03 eV, or once they are under 0.35 eV/Å and two steps have gained under 0.03 eV.", "check_against_measurements": {"summary": "This method failed its comparison with measurements on such contacts. Against published electron barriers of 13 contacts on GaN and AlN, it was 1.16 eV off (root mean square), though studies of n-type and p-type layers differ by more than that among themselves. Within one study, the difference between two contacts was 1.00 eV off, which is worse than the 0.42 eV of predicting none. AlGaN₂, BN, most compounds and interface energies are unchecked. That comparison came before the search was made to favour stoichiometric faces, and a rerun of most of its cases was still worse than predicting none. The calculated gaps of GaN and AlN are 3.15 and 5.61 eV, against a measured 3.43 (Liu et al., MRS Proceedings) and 6.02 (Physical Review B 82, 075208, 2010). So these values are this method's, and aren't known to be a real contact's.", "properties": {}}, "notes": ["with one cell, the barrier is that of the arrangement found, and another search could give a different one", "on this polar face the barrier is rough, as the potential's slope in the semiconductor's middle is followed in a straight line to the face", "every interface is clean and at 0 K; the search lets the outer 3 to 4 Å of each crystal mix, which for a reactive metal can take up most or all of the contact, as that may be only 11 Å thick", "the search is short and can miss the lowest arrangement, and the barriers have no image lowering or band bending", "the k-mesh is shifted to leave out the zone's centre, so states at a band's very edge aren't sampled; a negative barrier means that the Fermi level lies in the band, and its size is rough", "VASP supplied the band edges' small steps from the k-mesh to the true extrema, and the spin–orbit shift", "in choosing the cells, any more or less N than a stoichiometric face has was priced at whichever end of the semiconductor's range of chemical potentials favours it least", "the search could add or remove outer atoms, so the element that meets the contact needn't be the one that usually ends this face"], "electron_barrier_eV": 2.69, "hole_barrier_eV": 2.91, "hse06_band_gap_eV": 5.61, "interface_energy_J_per_m2": 1.37, "interface_energy_with_no_reservoir_J_per_m2": 1.49, "values_are": "means over the cells", "cells_without_a_result": 0, "barrier_standard_error_eV": 0.27, "barrier_standard_error_is": "from the 0.27 eV by which such a contact's cells usually scatter", "chemical_potentials_against_the_elements_eV": {"Al": -1.63, "N": -1.63, "La": -0.52, "Ni": -0.17}, "cells": [{"contact_face": "(0001)", "contact_strains_percent": [-5.3, -5.3], "area_angstrom2": 58.5, "formula": "Al63La15N63Ni40", "electron_barrier_eV": 2.69, "hole_barrier_eV": 2.91, "interface_energy_J_per_m2": 1.37, "rough_electron_barrier_at_the_opposite_face_eV": 3.02, "k_mesh": [4, 4, 1], "largest_force_eV_per_angstrom": 0.029, "relaxation_settled": true, "thickest_mixed_layer_angstrom": 0.0, "contact_atoms": 55, "contact_atoms_over_3.6_angstrom_from_the_semiconductors": 42, "structure_from_the_learned_potential": {"lattice_angstrom": [[-1.553, 8.069, 0.0], [-6.212, -5.38, 0.0], [0.517, -2.685, 37.849]], "species": ["Ni", "Ni", "Ni", "Ni", "Ni", "Ni", "Ni", "Ni", "Ni", "La", "La", "La", "Ni", "Ni", "Ni", "La", "La", "La", "Ni", "N", "N", "N", "N", "N", "N", "N", "Al", "Al", "Al", "Al", "Al", "Al", "Al", "N", "N", "N", "N", "N", "N", "N", "Al", "Al", "Al", "Al", "Al", "Al", "Al", "N", "N", "N", "N", "N", "N", "N", "Al", "Al", "Al", "Al", "Al", "Al", "Al", "N", "N", "N", "N", "N", "N", "N", "Al", "Al", "Al", "Al", "Al", "Al", "Al", "N", "N", "N", "N", "N", "N", "N", "Al", "Al", "Al", "Al", "Al", "Al", "Al", "N", "N", "N", "N", "N", "N", "N", "Al", "Al", "Al", "Al", "Al", "Al", "Al", "N", "N", "N", "N", "N", "N", "N", "Al", "Al", "Al", "Al", "Al", "Al", "Al", "N", "N", "N", "N", "N", "N", "N", "Al", "Al", "Al", "Al", "Al", "Al", "Al", "N", "N", "N", "N", "N", "N", "N", "Al", "Al", "Al", "Al", "Al", "Al", "Al", "Ni", "Ni", "Ni", "Ni", "Ni", "Ni", "Ni", "Ni", "Ni", "La", "La", "La", "Ni", "Ni", "Ni", "La", "La", "La", "Ni", "Ni", "Ni", "Ni", "Ni", "Ni", "Ni", "Ni", "Ni", "Ni", "Ni", "Ni", "La", "La", "La", "Ni", "Ni", "Ni"], "cartesian_positions_angstrom": [[-2.597, 1.802, -16.504], [-6.459, -3.161, -16.502], [-1.786, 4.046, -16.505], [-3.381, -0.456, -16.478], [-4.129, -2.714, -16.482], [-3.352, 5.839, -16.478], [-4.92, 1.348, -16.418], [-6.47, 3.136, -16.421], [-7.244, 0.902, -16.422], [-4.04, 3.635, -14.833], [-5.682, -1.013, -14.836], [-1.148, 0.058, -14.827], [-1.543, 2.692, -14.431], [-3.099, -1.81, -14.376], [-6.219, 1.793, -14.315], [-1.807, 5.598, -12.276], [-5.11, -3.944, -12.271], [-3.966, 1.006, -12.264], [-1.553, 2.683, -12.082], [-6.238, 0.0, -10.378], [-4.649, 2.661, -10.38], [-6.198, -5.36, -10.38], [-3.043, 5.401, -10.248], [-4.67, -2.761, -10.246], [-3.16, 0.039, -10.244], [-1.554, 2.687, -10.19], [-6.213, 1.79, -9.72], [-1.57, -0.848, -9.713], [-4.606, 4.469, -9.713], [-4.696, -0.942, -9.711], [-1.517, 4.467, -9.576], [-3.111, 1.828, -9.575], [-6.242, -3.612, -9.577], [-6.212, 1.792, -7.806], [-4.646, 4.474, -7.796], [-1.553, -0.884, -7.797], [-4.671, -0.905, -7.794], [-1.537, 4.479, -7.721], [-3.111, 1.807, -7.72], [-6.222, -3.6, -7.721], [-3.109, 5.39, -7.188], [-3.114, -0.01, -7.187], [-4.647, -2.694, -7.187], [-4.675, 2.699, -7.165], [-1.555, 8.049, -7.165], [-6.195, 0.008, -7.165], [-1.553, 2.688, -7.122], [-4.656, -2.691, -5.285], [-6.205, 0.003, -5.273], [-3.107, -0.005, -5.284], [-4.666, 2.692, -5.273], [0.001, -0.009, -5.273], [-1.553, 2.689, -5.247], [-3.108, 5.381, -5.285], [-6.206, -3.591, -4.678], [-1.553, 4.489, -4.678], [-4.656, -0.9, -4.68], [-6.212, 1.792, -4.671], [-1.556, -0.899, -4.679], [-3.112, 1.789, -4.678], [-4.659, 4.485, -4.679], [-6.212, -3.586, -2.781], [-1.553, 4.483, -2.781], [-4.659, -0.897, -2.781], [-6.212, 1.793, -2.781], [-1.553, -0.897, -2.781], [-3.106, 1.793, -2.781], [-4.659, 4.483, -2.781], [-4.659, -2.69, -2.193], [-6.212, 0.0, -2.193], [-3.106, 0.0, -2.193], [-4.659, 2.69, -2.193], [0.0, 0.0, -2.193], [-1.553, 2.69, -2.193], [-3.106, 5.38, -2.193], [-4.659, -2.69, -0.294], [-6.212, 0.0, -0.294], [-3.106, 0.0, -0.294], [-4.659, 2.69, -0.294], [0.0, 0.0, -0.294], [-1.553, 2.69, -0.294], [-3.106, 5.38, -0.294], [-6.212, -3.586, 0.294], [-1.553, 4.483, 0.294], [-4.659, -0.897, 0.294], [-6.212, 1.793, 0.294], [-1.553, -0.897, 0.294], [-3.106, 1.793, 0.294], [-4.659, 4.483, 0.294], [-6.212, -3.586, 2.193], [-1.553, 4.483, 2.193], [-4.659, -0.897, 2.193], [-6.212, 1.793, 2.193], [-1.553, -0.897, 2.193], [-3.106, 1.793, 2.193], [-4.659, 4.483, 2.193], [-4.659, -2.69, 2.781], [-6.212, 0.0, 2.781], [-3.106, 0.0, 2.781], [-4.659, 2.69, 2.781], [0.0, 0.0, 2.781], [-1.553, 2.69, 2.781], [-3.106, 5.38, 2.781], [-4.662, -2.689, 4.693], [-6.213, 0.002, 4.687], [-3.104, 0.003, 4.693], [-4.66, 2.688, 4.687], [0.002, 0.0, 4.686], [-1.553, 2.69, 4.679], [-3.105, 5.377, 4.693], [-6.222, -3.587, 5.267], [-1.548, 4.475, 5.268], [-4.662, -0.892, 5.262], [-6.212, 1.793, 5.271], [-1.548, -0.895, 5.262], [-3.102, 1.802, 5.268], [-4.661, 4.478, 5.261], [-4.661, 4.474, 7.176], [-1.543, -0.893, 7.178], [-4.666, -0.888, 7.177], [-6.228, -3.584, 7.177], [-1.544, 4.469, 7.178], [-3.097, 1.808, 7.177], [-6.211, 1.795, 7.184], [-4.672, -2.693, 7.704], [-3.095, 5.372, 7.706], [-3.103, 0.015, 7.706], [-6.226, 0.007, 7.761], [-4.655, 2.677, 7.761], [-6.201, -5.367, 7.761], [-1.553, 2.691, 7.81], [-4.685, -2.699, 9.609], [-3.089, 5.366, 9.612], [-3.105, 0.025, 9.612], [-4.653, 2.683, 9.688], [-6.223, -0.001, 9.69], [0.003, 0.011, 9.689], [-1.554, 2.691, 9.761], [-4.666, -0.9, 10.152], [-1.553, -0.889, 10.151], [-4.658, 4.481, 10.152], [-6.213, 1.794, 10.35], [-3.123, 1.783, 10.368], [-1.558, 4.504, 10.368], [-6.195, -3.592, 10.371], [-3.232, -0.298, 11.944], [-3.306, 5.638, 11.943], [-4.328, -2.644, 11.956], [-6.552, 3.137, 12.58], [-7.204, 0.83, 12.583], [-4.88, 1.422, 12.585], [-2.599, 1.836, 12.891], [-1.769, 4.024, 12.888], [-6.501, -3.167, 12.89], [-5.292, -0.932, 13.765], [-1.274, -0.331, 13.764], [-4.305, 3.954, 13.771], [-6.211, 1.797, 14.81], [-1.553, 2.694, 15.023], [-3.111, -1.789, 15.412], [-3.628, 1.073, 15.714], [-1.909, 5.3, 15.712], [-5.33, -3.679, 15.708], [-2.844, 3.162, 17.279], [-4.41, -1.335, 17.328], [-7.511, 2.216, 17.225], [-1.308, 1.346, 17.285], [-4.406, 4.927, 17.323], [-5.924, 0.456, 17.239], [-6.712, -1.797, 17.289], [-2.066, -0.893, 17.324], [-5.193, 2.709, 17.226], [-4.153, 3.551, 19.314], [-5.712, -0.866, 19.352], [-0.989, 0.005, 19.302], [-5.177, -3.582, 19.349], [-2.078, 5.385, 19.352], [-3.606, 0.897, 19.352], [-1.544, 2.722, 19.338], [-3.135, -1.792, 19.366], [-6.195, 1.782, 19.309]]}, "structure_relaxed_in_r2scan": {"lattice_angstrom": [[-1.553, 8.069, 0.0], [-6.212, -5.38, 0.0], [0.51, -2.682, 37.994]], "species": ["Ni", "Ni", "Ni", "Ni", "Ni", "Ni", "Ni", "Ni", "Ni", "La", "La", "La", "Ni", "Ni", "Ni", "La", "La", "La", "Ni", "N", "N", "N", "N", "N", "N", "N", "Al", "Al", "Al", "Al", "Al", "Al", "Al", "N", "N", "N", "N", "N", "N", "N", "Al", "Al", "Al", "Al", "Al", "Al", "Al", "N", "N", "N", "N", "N", "N", "N", "Al", "Al", "Al", "Al", "Al", "Al", "Al", "N", "N", "N", "N", "N", "N", "N", "Al", "Al", "Al", "Al", "Al", "Al", "Al", "N", "N", "N", "N", "N", "N", "N", "Al", "Al", "Al", "Al", "Al", "Al", "Al", "N", "N", "N", "N", "N", "N", "N", "Al", "Al", "Al", "Al", "Al", "Al", "Al", "N", "N", "N", "N", "N", "N", "N", "Al", "Al", "Al", "Al", "Al", "Al", "Al", "N", "N", "N", "N", "N", "N", "N", "Al", "Al", "Al", "Al", "Al", "Al", "Al", "N", "N", "N", "N", "N", "N", "N", "Al", "Al", "Al", "Al", "Al", "Al", "Al", "Ni", "Ni", "Ni", "Ni", "Ni", "Ni", "Ni", "Ni", "Ni", "La", "La", "La", "Ni", "Ni", "Ni", "La", "La", "La", "Ni", "Ni", "Ni", "Ni", "Ni", "Ni", "Ni", "Ni", "Ni", "Ni", "Ni", "Ni", "La", "La", "La", "Ni", "Ni", "Ni"], "cartesian_positions_angstrom": [[-2.588, 1.795, -16.518], [-6.46, -3.154, -16.548], [-1.789, 4.036, -16.526], [-3.369, -0.459, -16.526], [-4.131, -2.712, -16.534], [-3.355, 5.823, -16.558], [-4.921, 1.35, -16.496], [-6.477, 3.131, -16.478], [-7.242, 0.894, -16.482], [-4.083, 3.624, -14.858], [-5.678, -0.963, -14.864], [-1.12, 0.016, -14.86], [-1.539, 2.686, -14.416], [-3.105, -1.811, -14.432], [-6.218, 1.795, -14.347], [-1.834, 5.539, -12.281], [-5.16, -3.871, -12.286], [-3.901, 1.024, -12.268], [-1.563, 2.691, -12.065], [-6.243, -0.004, -10.358], [-4.638, 2.663, -10.356], [-6.2, -5.348, -10.356], [-3.039, 5.402, -10.242], [-4.674, -2.759, -10.243], [-3.159, 0.047, -10.24], [-1.552, 2.69, -10.165], [-6.213, 1.794, -9.736], [-1.567, -0.844, -9.726], [-4.607, 4.469, -9.727], [-4.697, -0.936, -9.724], [-1.515, 4.471, -9.571], [-3.112, 1.832, -9.569], [-6.24, -3.612, -9.571], [-6.212, 1.793, -7.798], [-4.646, 4.477, -7.792], [-1.554, -0.882, -7.791], [-4.671, -0.905, -7.79], [-1.539, 4.483, -7.707], [-3.113, 1.806, -7.706], [-6.219, -3.598, -7.707], [-3.111, 5.393, -7.191], [-3.114, -0.011, -7.191], [-4.645, -2.692, -7.191], [-4.677, 2.702, -7.17], [-1.554, 8.048, -7.17], [-6.193, 0.01, -7.169], [-1.552, 2.69, -7.124], [-4.654, -2.69, -5.28], [-6.205, 0.005, -5.269], [-3.108, -0.004, -5.28], [-4.666, 2.693, -5.269], [0.001, -0.008, -5.269], [-1.553, 2.69, -5.243], [-3.108, 5.384, -5.28], [-6.205, -3.59, -4.683], [-1.553, 4.491, -4.683], [-4.657, -0.9, -4.683], [-6.212, 1.793, -4.676], [-1.556, -0.897, -4.683], [-3.112, 1.789, -4.683], [-4.657, 4.486, -4.683], [-6.212, -3.586, -2.781], [-1.553, 4.483, -2.781], [-4.659, -0.897, -2.781], [-6.212, 1.793, -2.781], [-1.553, -0.897, -2.781], [-3.106, 1.793, -2.781], [-4.659, 4.483, -2.781], [-4.659, -2.69, -2.193], [-6.212, 0.0, -2.193], [-3.106, 0.0, -2.193], [-4.659, 2.69, -2.193], [0.0, 0.0, -2.193], [-1.553, 2.69, -2.193], [-3.106, 5.38, -2.193], [-4.659, -2.69, -0.294], [-6.212, 0.0, -0.294], [-3.106, 0.0, -0.294], [-4.659, 2.69, -0.294], [0.0, 0.0, -0.294], [-1.553, 2.69, -0.294], [-3.106, 5.38, -0.294], [-6.212, -3.586, 0.294], [-1.553, 4.483, 0.294], [-4.659, -0.897, 0.294], [-6.212, 1.793, 0.294], [-1.553, -0.897, 0.294], [-3.106, 1.793, 0.294], [-4.659, 4.483, 0.294], [-6.212, -3.586, 2.193], [-1.553, 4.483, 2.193], [-4.659, -0.897, 2.193], [-6.212, 1.793, 2.193], [-1.553, -0.897, 2.193], [-3.106, 1.793, 2.193], [-4.659, 4.483, 2.193], [-4.659, -2.69, 2.781], [-6.212, 0.0, 2.781], [-3.106, 0.0, 2.781], [-4.659, 2.69, 2.781], [0.0, 0.0, 2.781], [-1.553, 2.69, 2.781], [-3.106, 5.38, 2.781], [-4.662, -2.69, 4.687], [-6.213, 0.003, 4.681], [-3.104, 0.003, 4.687], [-4.661, 2.687, 4.681], [0.003, -0.0, 4.681], [-1.553, 2.69, 4.673], [-3.104, 5.377, 4.687], [-6.222, -3.588, 5.271], [-1.547, 4.475, 5.272], [-4.663, -0.892, 5.266], [-6.212, 1.793, 5.279], [-1.547, -0.896, 5.266], [-3.102, 1.803, 5.27], [-4.66, 4.477, 5.267], [-4.662, 4.472, 7.17], [-1.542, -0.895, 7.169], [-4.666, -0.888, 7.168], [-6.229, -3.588, 7.17], [-1.542, 4.469, 7.172], [-3.099, 1.81, 7.169], [-6.211, 1.793, 7.187], [-4.673, -2.693, 7.717], [-3.095, 5.369, 7.72], [-3.103, 0.015, 7.715], [-6.224, 0.002, 7.782], [-4.654, 2.677, 7.782], [-6.203, -5.37, 7.78], [-1.553, 2.69, 7.82], [-4.683, -2.699, 9.599], [-3.085, 5.364, 9.603], [-3.104, 0.028, 9.596], [-4.65, 2.682, 9.7], [-6.222, -0.005, 9.699], [0.002, 0.012, 9.697], [-1.554, 2.69, 9.754], [-4.65, -0.903, 10.18], [-1.566, -0.893, 10.175], [-4.657, 4.493, 10.178], [-6.214, 1.793, 10.381], [-3.119, 1.767, 10.375], [-1.566, 4.505, 10.375], [-6.183, -3.585, 10.372], [-3.239, -0.331, 12.018], [-3.307, 5.657, 11.995], [-4.306, -2.639, 12.015], [-6.55, 3.142, 12.595], [-7.204, 0.833, 12.609], [-4.876, 1.421, 12.583], [-2.593, 1.828, 12.896], [-1.776, 4.025, 12.903], [-6.511, -3.169, 12.867], [-5.318, -0.939, 13.802], [-1.273, -0.304, 13.806], [-4.292, 3.946, 13.804], [-6.206, 1.801, 14.811], [-1.542, 2.695, 15.036], [-3.13, -1.781, 15.49], [-3.633, 1.054, 15.737], [-1.943, 5.318, 15.745], [-5.307, -3.663, 15.731], [-2.851, 3.164, 17.347], [-4.406, -1.336, 17.436], [-7.522, 2.217, 17.316], [-1.313, 1.345, 17.323], [-4.409, 4.937, 17.4], [-5.933, 0.455, 17.299], [-6.716, -1.794, 17.335], [-2.076, -0.891, 17.4], [-5.203, 2.714, 17.275], [-4.17, 3.561, 19.382], [-5.72, -0.864, 19.421], [-1.017, 0.01, 19.388], [-5.18, -3.581, 19.425], [-2.074, 5.381, 19.427], [-3.619, 0.898, 19.426], [-1.537, 2.7, 19.412], [-3.111, -1.793, 19.47], [-6.199, 1.786, 19.397]]}}], "notes_on_the_results": {"notes": ["the search could add or remove atoms at the chemical potentials given, as if from a reservoir, and the interface energy includes what that gained; had the two crystals been their only source, with pure elements left over, the same cells would give 1.49 J/m², or less if those elements reacted in turn"]}, "run_times": ["structure search with the learned potential PET-MAD (181 atoms): 1,035 s on 16 vCPUs (AMD EPYC).", "r²SCAN relaxation in our DFT code (181 atoms): 556 s on 16 vCPUs (Intel Xeon).", "r²SCAN single point in our DFT code (181 atoms): 3,224 s on 16 vCPUs (Intel Xeon)."]}